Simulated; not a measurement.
{"formula": "Ca5Pt2Bi", "space_group": "I4/mcm", "property": "Bader charges", "method": {"name": "r²SCAN, with Bader's analysis of the density", "program": "our DFT code", "known_error": "In our tests on over 100 crystals, our DFT code's and VASP's mean charges of an element differed by 0.01 e in the median, and by about 0.3 e at most, in perchlorates, where our DFT code's match a calculation with all the electrons."}, "notes": ["A Bader charge is not an oxidation state: in a salt it's usually smaller, and in an alloy it also counts how the atoms share the space.", "Our own script averages the atoms' charges, and gives any maximum of the density on a bond between two like atoms of a non-metal or metalloid to those atoms.", "Electrons between the atoms, as in an electride, count as an atom's unless the density has a maximum there.", "The values leave out spin–orbit coupling."], "structure": {"cell": {"a": 7.827, "c": 14.707}, "sites": [["Ca", "4c", 0, 0, 0], ["Ca", "16l", 0.1707, 0.6707, 0.1313], ["Pt", "8h", 0.3758, 0.8758, 0], ["Bi", "4a", 0, 0, 0.25]], "relaxed_in": "r²SCAN", "starting_structure": "a calculated one, made by putting other elements into a structure from the Materials Project or the Crystallography Open Database and relaxing it with the learned potential PET-OMat"}, "values": {"mean_charges_e": {"Ca": 1.31, "Pt": -2.17, "Bi": -2.24}, "mean_basin_volumes_Å3": {"Ca": 16.4, "Pt": 40.9, "Bi": 61.3}}, "ground_state": {"method": "r²SCAN", "program": "our DFT code", "energy_above_hull_meV_per_atom": 6, "magnetic_order": "none"}, "run_times": {"this_property": ["Our DFT code, r²SCAN single point with Bader charges (16 atoms, 200 k-points): 34 s on 4 vCPUs (Intel Xeon)."]}}